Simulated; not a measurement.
{"step": "Al(CH3)2Cl* + ScI3* → Al(CH3)2ClI* + ScI2*", "face": "Al₃Sc(111)", "about": "Part of a network of reactions for the thermal atomic layer deposition of Al3Sc on itself. The slab was cut from the crystal at rev-vdW-DF2's lattice (a = 4.094 Å), and is 7.3 Å thick, with its lowest 50% of atoms held and Al and Sc outermost. In rev-vdW-DF2 it had the lowest surface energy of 9 endings of 5 low-index faces that aren't polar, each in its smallest cell, at chemical potentials midway between those of the film's equilibria with its two neighbouring solids. In rev-vdW-DF2's tests of this slab with Cl, CO and an adatom, a finer k-mesh than the energies' moved an energy of adsorption by up to 0.03 eV (2.3%), a wider cell (where the site was the same) by 0.04 eV (2.8%), and more held layers by 0.11 eV (7.6%), where the percentages are of those energies' mean size.", "method": "Plane-wave PAW DFT in our DFT code. rev-vdW-DF2 made the structures and vibrations, from starts that learned potentials proposed, and r²SCAN+rVV10, optB88-vdW and RPBE are single points on those structures. optB88-vdW is close kin to rev-vdW-DF2, so their agreement shows little, and RPBE has no dispersion, so it binds large fragments too weakly. A star marks what is adsorbed. Each fragment is alone in its cell on a clean face, where a film that grows is crowded and rough. Energies are electronic, with no zero-point energy unless they say so. The slab is Al84Sc28, with its lowest 56 atoms held, in a cell of 2.03 nm² by 27.5 Å, with a dipole correction. Its k-mesh is 2×2 shifted for structures and 2×2 shifted for energies, which are extrapolated from a Gaussian smearing of 0.2 eV. Each energy had a search for lower electronic states. rev-vdW-DF2's also tested for a magnet, and the other methods have spin only where it found one. Wavenumbers are with the slab held still, so by the reduced mass the stretch of a bond to one of its atoms is too low, by up to about half where that atom is much the lighter. Reactants and products are each at their lowest found, and apart, from runs that aren't among those timed here. For a metal complex that any cycle doses, a whole silane, H2, O2, O3 and N2O, that is only among the forms in which it lands from the gas. Atoms count as bonded within 1.22 times the sum of their covalent radii plus 0.1 Å, and hollows of different stacking aren't told apart.", "search": "The learned potential PET-MAD began 36 scans and 80 guesses with the bonds half made, and refined the lowest. Another learned potential climbed from 32 copies of the lowest tops. DFT tried 2 of the lowest paths, and a lower one may exist. Moves between sites and conformers are taken to be faster than the step. One calculator jumped between all these structures, which is the likely cause of any warning on its trajectory's energy.", "known_errors": ["Against 15 barriers of small molecules on Ru, Rh, Ir and NiAl, derived from measurements (three are those of functionals that match molecular beams, one of them RPBE), the mean absolute error was 0.41 eV (46% of the mean size) in rev-vdW-DF2, 0.50 (55%) in r²SCAN+rVV10, 0.35 (39%) in optB88-vdW and 0.16 (18%) in RPBE. On average rev-vdW-DF2 put the 7 from the gas 0.56 eV (77%) too low, the 5 splittings on the surface 0.29 eV (31%) too low and the 3 recombinations 0.28 eV (22%) too high. In rev-vdW-DF2, 29 differences between them of over 0.2 eV (0.87 on average) were 58% off, and 86% had the right sign. So rev-vdW-DF2 missed our pass mark (0.2 eV and 25%, with differences under 50% off and 85% right in sign). RPBE met it. Trends between faces are barely tested. No measured case had a halogen, a precursor or a large ligand, or was on Mo or a silicide.", "In all 26 whole reactions that were checked against tabulated enthalpies (of metal halides, carbonyls and RuO₄), all four methods put the way from the gaseous precursor to the film too far uphill, by a mean 1.6 to 1.9 eV a molecule (47% to 57% of the mean size). Their spread doesn't show this error, and how it's shared among the steps is unknown.", "A random 162 steps were searched again on PET-MAD alone, about three times as hard and from another seed. In rev-vdW-DF2 its top was over 0.1 eV lower (about 14% of a typical barrier) in 24, and that much higher in 11. Only 10 of the lower ones were converged saddles that lead to the products, and those were at most 0.5 eV lower.", "As a test of the program alone, VASP made r²SCAN+rVV10 single points on the same structures for 1099 steps of smaller fragments without spin. Its barriers differed from our DFT code's by a mean 0.004 eV (0.6% of their mean size), and by at most 0.03."], "outcome": "On the lowest proposed path DFT couldn't converge this step's saddle, so the barrier is only an estimate, which may be too high or too low. The top is no stationary point: DFT relaxed it with its reacting coordinates held where PET-MAD's path was highest, and with springs on any other bond within the adsorbate that was about to part. ", "reaction_energy_eV": {"rev-vdW-DF2": 1.04, "r²SCAN+rVV10": 1.08, "optB88-vdW": 1.03, "RPBE": 0.9, "range": "0.18 eV, 18% of their mean size (0.05 eV without RPBE)", "signs": "agree"}, "in_rev-vdW-DF2": {"apart": {"Al(CH3)2Cl*": "Al to 2 Al and 1 Sc; Cl to 1 Sc", "ScI3*": "Sc to 3 Al; I to 1 Sc (×3)", "Al(CH3)2ClI*": "Cl to 1 Sc; I to 1 Sc", "ScI2*": "Sc to 3 Al; I to 1 Sc (×2)"}, "at_the_top": {"bonds_to_the_slab_Å": {"Al1–Al(s)": [2.62], "Al1–Sc(s)": [3.0], "C2–Sc(s)": [2.68], "Cl10–Sc(s)": [2.46], "Sc11–Al(s)": [2.76, 2.87, 2.88], "I12–Al(s)": [2.86], "I12–Sc(s)": [3.14], "I13–Sc(s)": [3.01], "I14–Sc(s)": [3.02]}, "own_bonds_Å": {"Al1–C2": 2.03, "Al1–C6": 1.98, "Al1–Cl10": 2.71, "Al1–I12": 3.24, "Sc11–I13": 2.81, "Sc11–I14": 2.8}, "bader_charge_e": -0.98, "bader_charges_e": {"Al1": 1.85, "C2": -0.77, "C6": -0.69, "Cl10": -0.74, "Sc11": 1.34, "I12": -0.66, "I13": -0.64, "I14": -0.64}, "work_function_eV": {"clean": 4.43, "with_it": 4.48}, "d_band_centre_of_the_bonded_atoms_when_clean_eV": 1.96, "largest_move_of_a_slab_atom_Å": 0.28, "wavenumbers_cm-1": "75i 22 23 26 40 45 57 65 72 79 81 98 100 115 132 152 156 163 192 199 222 231 241 260 513 535 583 626 650 718 1168 1204 1346 1391 1394 1403 2795 2916 2932 2990 2999 3011", "structure_Å": "Al1 0.00 0.00 2.22; C2 0.84 1.80 2.65; H3 0.06 2.43 3.11; H4 1.54 1.51 3.46; H5 1.48 2.47 2.03; C6 -1.53 -0.13 3.47; H7 -2.02 0.85 3.51; H8 -2.27 -0.88 3.14; H9 -1.23 -0.40 4.50; Cl10 -0.13 -2.71 2.22; Sc11 6.09 -5.20 2.01; I12 3.04 -1.12 2.41; I13 8.70 -5.44 2.99; I14 4.14 -6.97 2.99; Sc(s) 0.57 1.93 -0.01; Al(s) -0.05 -0.81 -0.27; Sc(s) -0.56 -3.68 0.00; Al(s) 4.31 -4.62 -0.16; Al(s) 7.14 -3.58 -0.12; Al(s) 6.62 -6.71 -0.23; Sc(s) 4.89 -1.81 -0.03; Al(s) 2.79 0.18 -0.13; Sc(s) 9.23 -5.59 0.03; Sc(s) 3.88 -7.47 0.03"}}, "notes": ["Al(CH3)2Cl* is taken as it lands from the gas, with no full bond from its Al to the slab. A form with one may be much lower, and may be the one in which it lands on another face.", "Whatever has over nine atoms other than H, or touched its own image, is in a wider cell than the rest. Each energy is taken against its own cell's clean slab."], "run_times": ["a search for a fragment's poses with the learned potential PET-MAD (122 atoms): 1,122 s on 16 vCPUs (AMD EPYC).", "a search for a step's saddles with the learned potential PET-MAD (126 atoms): 5,064 s on 16 vCPUs (AMD EPYC).", "rev-vdW-DF2 search for a saddle and its ends in our DFT code, with the learned potential PET-MAD choosing the steps (126 atoms): 1,997 s on 16 vCPUs (AMD EPYC).", "rev-vdW-DF2 relaxation of a slab in our DFT code (112 atoms): 53 s on 16 vCPUs (AMD EPYC).", "rev-vdW-DF2 single point on a slab in our DFT code, with a search for lower electronic states, 3 runs (112 to 126 atoms): 47 to 405 s each on 16 vCPUs (AMD EPYC).", "r²SCAN+rVV10 single point on a slab in our DFT code, with a search for lower electronic states, 2 runs (112 to 126 atoms): 153 to 173 s each on 16 vCPUs (AMD EPYC, Intel Xeon).", "optB88-vdW single point on a slab in our DFT code, with a search for lower electronic states, 2 runs (112 to 126 atoms): 37 to 72 s each on 16 vCPUs (AMD EPYC).", "RPBE single point on a slab in our DFT code, with a search for lower electronic states, 2 runs (112 to 126 atoms): 37 to 41 s each on 16 vCPUs (AMD EPYC).", "searches for saddles and their ends with a learned potential, and not DFT (126 atoms): 28 s on one shared H100.", "rev-vdW-DF2 force constants of an adsorbate by finite differences in our DFT code, 3 runs (126 atoms): 529 to 901 s each on 16 vCPUs (AMD EPYC)."]}